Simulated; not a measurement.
{"formula": "AgAu5In2", "space_group": "Pbam", "property": "optical response and colour of a metal", "method": {"name": "r²SCAN", "program": "dft", "known_error": "In our tests on 21 metals, its reflectance near 633 nm missed the measured one by 4 percentage points in the median, but by 19 to 28 in copper, TiN and AuAl₂, and in an earlier test by 38 in VN."}, "notes": ["The spectrum is that of independent particles, without local fields or spin–orbit coupling. The free electrons' damping isn't calculated, but taken as 0.1 eV. The transitions between bands are smeared by 0.1 eV, and their lifetimes, which would smooth peaks and dips, are left out.", "A reflectance is a flat surface's at normal incidence, and the colour is that of its mirror reflection in daylight. They and ε are means over polarisations. The film is free-standing and has that mean ε, and the sunlight is AM1.5G. The sphere is far smaller than the wavelength, and a value for a range is a mean over photon energy.", "r²SCAN puts the filled d bands of Au too high, so any transitions from them begin too low, in a true metal by some tenths of an eV.", "The lowest plasmon is taken as the first energy at which ε₁ rises through zero with an ε₂ under 2, or under 5 if that zero is sharp."], "values": {"unscreened_plasma_energy_of_free_electrons_eV": 7.61, "polarisation_of_plasmon_and_onset": "none, as they are those of the mean ε", "lowest_plasmon_eV": null, "interband_onset_eV": null, "reflectance_percent": {"450 nm": 64, "550 nm": 75, "633 nm": 77, "650 nm": 77}, "permittivity_at_633_nm": {"ε1": -17, "ε2": 13}, "interband_ε2": {"0.5 eV": 76, "0.75 eV": 25, "1 eV": 15, "1.25 eV": 15, "1.5 eV": 15, "2 eV": 11, "3 eV": 6.0, "5 eV": 4.5}, "plasmonic_quality_−ε1/ε2_at_633_nm": 1.3, "colour_CIELAB": {"L*": 89, "a*": -2, "b*": 8, "C*": 8}, "sunlight_absorbed_by_an_opaque_piece_percent": 21, "daylight_through_a_10_nm_film_percent": 32, "width_of_hyperbolic_range_eV": 0.0, "absorption_of_a_small_sphere_in_water_um2_per_um3": {"400 to 700 nm": 23, "700 to 1350 nm": 2.4}, "mean_interband_ε2_from_800_to_2500_nm": 23}, "structure": {"cell": {"a": 5.842, "b": 11.726, "c": 4.3}, "sites": [["Ag", "2a", 0, 0, 0], ["Au", "2c", 0, 0.5, 0], ["Au", "4g", 0.0118, 0.251, 0], ["Au", "4h", 0.2305, 0.8798, 0.5], ["In", "4h", 0.2352, 0.6283, 0.5]], "relaxed_in": "r²SCAN", "starting_structure": "a calculated one from the Alexandria database"}, "ground_state": {"method": "r²SCAN", "program": "dft", "energy_above_hull_meV_per_atom": 42, "magnetic_order": "none"}, "notes_on_the_results": {"notes": ["The mean ε₁ first rises through zero at 5.83 eV, but with an ε₂ of 4.5 that is too damped to count as a plasmon. With such a loss a zero counts only if its width is under a fifth of its energy, and this one's width is more than that energy. The mean ε has no plasmon up to 22 eV.", "The mean ε₂ of the transitions between bands is already over 1 at 0.3 eV, the lowest energy that is looked at, so no onset is given.", "The absorption of a small sphere of it in water has no strong, clear peak between 0.5 and 5 eV, but rises to 88 μm² per μm³ by 5 eV. The sphere's plasmon needs ε₁ near −3.5 and a small ε₂.", "From 5.77 eV to 6.32 eV, ε₁ is negative for one polarisation and positive for another. But to count as hyperbolic it has to be larger in size than ε₂ in both, and no such range is 0.05 eV wide. Within that stretch it comes nearest at 6.27 eV, where ε is −0.09 + 4.5i along a, −0.11 + 4.6i along b and 0.13 + 4.7i along c."]}, "run_times": {"this_property": ["r²SCAN single point with independent-particle optics (16 atoms, 216 k-points, 108-point k-mesh for the optics, 230 bands, k·p interpolation between the k-points): 1.7 min on 16 vCPUs (Intel Xeon)."]}}